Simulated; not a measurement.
{"formula": "PaRuPt2", "space_group": "P4/mmm", "property": "Mössbauer parameters", "of": {"nucleus": "99Ru"}, "method": {"name": "r²SCAN", "program": "dft", "known_error": "In our tests its isomer shifts missed 11 measured ones by 0.06 mm/s on average, of a range of 1.9."}, "notes": ["The parameters are for atoms at rest. Velocities are for the γ ray of 89.4 keV. The coupling is eQVzz, for the excited level's tabulated quadrupole moment Q of +231 mb (Stone, IAEA, INDC(NDS)-0833, 2021).", "The isomer shift is against Ru metal, from the density at the nucleus by a straight line that is fitted to the measured shifts of 11 sites. Four of those are complex ions, which we calculated in salts of our own choice. We haven't compared this nucleus's calculated couplings with measured ones.", "Spin–orbit coupling is left out, which can move the gradients at and beside Pa and Pt. In our tests it moved some heavy elements' by next to nothing, and Bi's in Bi₂Se₃ by over half.", "The remaining notes are on the crystal's structure and ground state.", "Few compounds of Pa have been made, so a missing competing phase is likelier than usual.", "DFT can miss strong correlation in the 5f bands of protactinium, so the real states at the Fermi level may be quite different."], "structure": {"cell": {"a": 3.996, "c": 4.296}, "sites": [["Pa", "1a", 0, 0, 0], ["Ru", "1c", 0.5, 0.5, 0], ["Pt", "2e", 0, 0.5, 0.5]], "relaxed_in": "r²SCAN", "starting_structure": "a calculated one from the Open Quantum Materials Database"}, "values": {"sites": {"Ru": {"isomer_shift_mm_per_s": -0.38, "quadrupole_coupling_mm_per_s": -0.48, "Vzz_1e21_V_per_m2": -6.15, "asymmetry": 0, "Vzz_axis": "along c"}}}, "ground_state": {"method": "r²SCAN", "program": "dft", "energy_above_hull_meV_per_atom": 0, "magnetic_order": "none"}, "notes_on_the_results": {"notes": ["By Löwdin's projections, Ru's d orbitals hold 7.33 electrons, and dxy + dx²−y² − (dxz + dyz)/2 − dz² is +0.09, with z along the axis of Vzz. These counts move charge from anions to cations, so they compare only between sites with like neighbours, and to about 0.03 electron. A positive imbalance makes Vzz more positive, but uneven p orbitals, which aren't counted, often outweigh it."]}, "run_times": {"this_property": ["r²SCAN single point with electric field gradients (4 atoms, 14,112 k-points): 47 s on 16 vCPUs (Intel Xeon).", "r²SCAN single point with electric field gradients (4 atoms, 5,780 k-points): 1.8 min on 4 vCPUs (Intel Xeon).", "r²SCAN single point (4 atoms, 3,136 k-points): 39 s on 4 vCPUs (Intel Xeon).", "Together these used 22 vCPU-minutes."]}}